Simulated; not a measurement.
{"formula": "Sr2MgIn4Ga3", "space_group": "P-4m2", "property": "optical response and colour of a metal", "method": {"name": "r²SCAN", "program": "dft", "known_error": "In our tests on 21 metals, its reflectance near 633 nm missed the measured one by 4 percentage points in the median, but by 19 to 28 in copper, TiN and AuAl₂, and in an earlier test by 38 in VN."}, "notes": ["The spectrum is that of independent particles, without local fields or spin–orbit coupling. The free electrons' damping isn't calculated, but taken as 0.1 eV. The transitions between bands are smeared by 0.1 eV, and their lifetimes, which would smooth peaks and dips, are left out.", "A reflectance is a flat surface's at normal incidence, and the colour is that of its mirror reflection in daylight. They and ε are means over polarisations. The film is free-standing and has that mean ε, and the sunlight is AM1.5G. The sphere is far smaller than the wavelength, and a value for a range is a mean over photon energy.", "The lowest plasmon is taken as the first energy at which ε₁ rises through zero with an ε₂ under 2, or under 5 if that zero is sharp. The strongest peak of energy loss can lie far higher. Over 8 eV ε₁ often grazes zero, so the plasmon can be many eV wide, and another zero could have counted. Its energy hasn't been tested against measurement."], "structure": {"cell": {"a": 4.639, "c": 11.812}, "sites": [["Sr", "2g", 0, 0.5, 0.2566], ["Mg", "1a", 0, 0, 0], ["In", "1c", 0.5, 0.5, 0.5], ["In", "1d", 0, 0, 0.5], ["In", "2g", 0, 0.5, 0.8607], ["Ga", "1b", 0.5, 0.5, 0], ["Ga", "2g", 0, 0.5, 0.6358]], "relaxed_in": "r²SCAN", "starting_structure": "a calculated one from the Alexandria database"}, "values": {"unscreened_plasma_energy_of_free_electrons_eV": 4.08, "least_unscreened_plasma_energy_over_polarisations_eV": 2.24, "polarisation_of_plasmon_and_onset": "across c", "lowest_plasmon_eV": 11.6, "interband_onset_eV": null, "reflectance_percent": {"450 nm": 61, "550 nm": 61, "633 nm": 62, "650 nm": 62}, "permittivity_at_633_nm": {"ε1": -3.1, "ε2": 30}, "interband_ε2": {"0.5 eV": 35, "0.75 eV": 26, "1 eV": 25, "1.25 eV": 25, "1.5 eV": 28, "2 eV": 30, "3 eV": 18, "5 eV": 4.4}, "plasmonic_quality_−ε1/ε2_at_633_nm": 0.1, "colour_CIELAB": {"L*": 83, "a*": 1, "b*": 0, "C*": 1}, "sunlight_absorbed_by_an_opaque_piece_percent": 39, "daylight_through_a_10_nm_film_percent": 16, "width_of_hyperbolic_range_eV": 0.0, "absorption_of_a_small_sphere_in_water_um2_per_um3": {"400 to 700 nm": 12, "700 to 1350 nm": 4.6}, "mean_interband_ε2_from_800_to_2500_nm": 27}, "ground_state": {"method": "r²SCAN", "program": "dft", "energy_above_hull_meV_per_atom": 37, "magnetic_order": "none"}, "notes_on_the_results": {"notes": ["The free electrons' plasma energy is 4.08 eV (4.7 across c and 2.2 along c). The plasmon is given for light polarised across c, where the crystal conducts best. That polarisation's ε₁ first rises through zero at 1.16 eV, but with an ε₂ of 17 that is too damped to count as a plasmon. The lowest zero that is sharp, or has little loss, is the plasmon at 11.60 eV.", "Up to 8 eV, the mean ε₂ of the transitions between bands has a local peak of 37 at 1.8 eV. For light polarised across c, the ε₂ of the transitions between bands is already over 1 at 0.3 eV, the lowest energy that is looked at, so no onset is given. A clear window, in which it stays under 1 just above the plasmon, is looked for only where the plasmon lies under 5 eV.", "The absorption of a small sphere of it in water has no strong, clear peak between 0.5 and 5 eV, but rises to 103 μm² per μm³ by 5 eV. The sphere's plasmon needs ε₁ near −3.5 and a small ε₂.", "From 0.3 eV, the lowest energy that is looked at, to 1.15 eV, ε₁ is negative for one polarisation and positive for another, and that is the widest of several such stretches. But to count as hyperbolic it has to be larger in size than ε₂ in both, and no such range is 0.05 eV wide. Within that stretch it comes nearest at 0.84 eV, where ε is −22 + 23i across c and 29 + 32i along c."]}, "run_times": {"this_property": ["r²SCAN single point with independent-particle optics (10 atoms, 256 k-points, 128-point k-mesh for the optics, 142 bands, k·p interpolation between the k-points): 2.1 min on 4 vCPUs (AMD EPYC)."]}}